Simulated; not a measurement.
{"formula": "PdClF2", "space_group": "P1", "property": "refractive index and optical absorption", "method": {"name": "r²SCAN by independent particles, moved to HSE06's gap, without excitons, local fields, phonons or spin–orbit coupling", "program": "dft", "known_error": "We have no test on magnets, and in our tests on 54 other crystals with direct gaps over 1.2 eV, it missed the refractive index measured below the gap by 3% on average."}, "notes": ["The onsets share the error of HSE06's gap. In our one test on a magnet of a 4d or 5d metal HSE06's gap was about 2 eV wider than the measured one, and in 44 magnetic insulators of 3d metals it missed by 0.7 eV on average.", "The remaining notes are on the crystal's structure and ground state.", "r²SCAN can choose the wrong magnetic order, or give one to a crystal that really has none."], "caution": "Some of these results are doubtful; see the notes after them.", "values": {"refractive_index_at_long_wavelengths": 2.75, "electronic_permittivity": 7.57, "refractive_index_at_589_nm": 3.69, "refractive_index_at_589_nm_by_polarisation": {"at 49° from a": 3.09, "at 24° from b": 3.54, "at 22° from c": 4.65}, "birefringence_at_long_wavelengths": 0.514, "birefringence_at_589_nm": 1.561, "abbe_number": null, "onset_of_direct_absorption_at_1_per_μm_eV": 1.65, "onset_above_band_gap_eV": 0.13, "onset_of_direct_absorption_at_10_per_μm_eV": 1.91, "direct_absorption_at_589_nm_per_μm": 54, "efficiency_of_an_ideal_solar_cell_0.5_μm_thick_by_direct_absorption_percent": 26.6}, "structure": {"cell": {"a": 5.288, "b": 5.351, "c": 5.823, "alpha": 93.37, "beta": 115.13, "gamma": 117.94}, "sites": [["Pd", "1a", 0, 0, 0], ["Pd", "1a", 0.038, 0.5289, 0.5005], ["Cl", "1a", 0.5003, 0.4462, 0.2379], ["Cl", "1a", 0.8041, 0.2353, 0.735], ["F", "1a", 0.147, 0.905, 0.7676], ["F", "1a", 0.1492, 0.7806, 0.2391], ["F", "1a", 0.5356, 0.6351, 0.768], ["F", "1a", 0.8763, 0.1131, 0.2408]], "relaxed_in": "r²SCAN", "starting_structure": "a calculated one from the Alexandria database"}, "ground_state": {"method": "r²SCAN", "program": "dft", "energy_above_hull_meV_per_atom": 47, "magnetic_order": "antiferromagnetic"}, "notes_on_the_results": {"notes": ["Every transition is moved up by 1.09 eV, which makes the least direct gap 1.64 eV, as in HSE06. The band gap in HSE06 is 1.53 eV, and without phonons nothing is absorbed between the two.", "The transition across r²SCAN's least direct gap is weak: its Kane energy 2|p|²/m is 0.08 eV, as a mean over polarisations. No transition at that point up to 3.0 eV higher has a mean Kane energy of 1 eV.", "Some polarisation reaches 1 per μm at 1.64 eV, and at 1.81 eV all of them do, a spread of 0.16 eV. The first polarisation lies at 43° from b and the last at 45° from b, 87° apart.", "Up to 9 eV, the mean ε₂, smoothed by 0.1 eV, has peaks of 14 at 2.1 eV, 6.1 at 3.9 eV and 3.2 at 6.5 eV.", "Light of 589 nm lies above the direct gap, so the index there is the real part of a complex one, which we haven't tested and which can change fast with the wavelength. The mean index doesn't rise from 656 nm to 486, where it is 4.21 and 2.35, so it has no Abbe number.", "Sunlight (AM1.5G) offers 28.1 mA/cm² above the band gap of 1.53 eV, of which a film 500 nm thick on a mirror, with no reflection at its front, absorbs 23.6 by direct transitions. With only the radiative loss of a perfect absorber with that gap, a film's efficiency would be 26.6%. That is as uncertain as the absorption near the edge.", "The shift exceeds the gap that it corrects, so the strength of the absorption near the edge is uncertain. Where that absorption is strong, the index is uncertain too, even at long wavelengths. In a magnet one shift for all transitions is crude, and those within an ion's own shell, which colour many such crystals, are missing.", "The remaining notes are on the crystal's structure and ground state.", "The crystal's relaxation began in space group Cc with 8 atoms in the primitive cell, and didn't keep that symmetry.", "Without a U, the gap in r²SCAN of a compound with moments on an open d shell can be several times too narrow."]}, "run_times": {"this_property": ["HSE06 single point with band energies (16 atoms, 32 k-points, bands at 4 k-points, spin-polarised): 63 s on 16 vCPUs (Intel Xeon).", "r²SCAN single point with independent-particle optics (16 atoms, 400 k-points, 150 bands, k·p interpolation between the k-points, spin-polarised): 5.2 min on 16 vCPUs (Intel Xeon).", "r²SCAN single point with independent-particle optics (16 atoms, 400 k-points, 1 k-point for the optics, 42 empty bands, spin-polarised): 3.8 min on 16 vCPUs (Intel Xeon).", "Together these used 2.7 vCPU-hours."]}}